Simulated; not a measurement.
{"series": "A metal's adatom takes a ligand from the terrace and desorbs (the metal and its face: Ru on Ru(10-10); the element that it takes: Cl; the atoms of that element that it already has: 1; its other ligands, which are O atoms: 1)", "what_changes": "the atoms of that element on the cell's terrace", "about": "These values are gathered from the members' own records, and the series may have further members that aren't given here. A pair of members is compared in the methods that have both. The methods disagree on it if two put it in opposite orders, each by more than any stated margin, and it's otherwise too close to tell if one is within that margin. Signs are counted likewise. A percentage is null where the mean size is within the margin. Agreement between methods doesn't show that they're right.", "quantities": [{"quantity": "the barrier to the ligand's uptake, from the lowest earlier minimum, in eV", "methods_and_checks": [{"for": ["1"], "about": "Plane-wave PAW DFT on slabs in the DFT code, with no zero-point terms. A learned potential proposed the structures, r²SCAN+rVV10 converged them, and any other method is a single point on those. This sort of step hasn't been checked against measurements. In a related check of 14 measured bonds of H, O, Cl and I atoms to metals, r²SCAN+rVV10 overbound by a mean 12% (28% in the four with a halogen), where RPBE erred by 5%. The methods' agreement is therefore also counted without them. Each member's path starts from just one arrangement. So a difference of several tenths of an eV, or as much as a barrier itself, may only reflect the side from which the ligand comes, or a missed path."}, {"for": ["4", "6"], "about": "Plane-wave PAW DFT on slabs in the DFT code, with no zero-point terms. A learned potential proposed the structures, r²SCAN+rVV10 converged them, and any other method is a single point on those. This sort of step hasn't been checked against measurements. In a related check of 14 measured bonds of H, O, Cl and I atoms to metals, r²SCAN+rVV10 overbound by a mean 12% (28% in the four with a halogen), where RPBE erred by 5%. RPBE has no dispersion term, so can put a state that dispersion binds, as it does a large adsorbed molecule, far too high. The methods' agreement is therefore also counted without it. Each member's path starts from just one arrangement. So a difference of several tenths of an eV, or as much as a barrier itself, may only reflect the side from which the ligand comes, or a missed path."}], "members": [{"member": "1", "note": "Its own record lists a doubt.", "r²SCAN+rVV10": 0.45, "rev-vdW-DF2": 0.45, "RPBE": 0.43}, {"member": "4", "note": "Its own record lists a doubt.", "r²SCAN+rVV10": 0.25, "rev-vdW-DF2": 0.2, "RPBE": 0.03}, {"member": "6", "note": "Its own record lists a doubt. Its saddle is very loose, or another motion's.", "r²SCAN+rVV10": 0.42, "rev-vdW-DF2": 0.37, "RPBE": 0.33}], "agreement": {"margin": 0.03, "rev-vdW-DF2 against r²SCAN+rVV10": {"on_each_member's_sign": {"agree": 3, "disagree": 0}, "on_each_pair's_order": {"agree": 2, "disagree": 0, "too_close_to_tell": 1}, "mean_difference": -0.0333, "mean_absolute_difference_as_percent_of_the_mean_size": 8.9, "mean_absolute_difference_in_changes_between_members_as_percent_of_their_mean_size": 25.0}, "RPBE against r²SCAN+rVV10": {"on_each_member's_sign": {"agree": 2, "disagree": 0, "too_close_to_tell": 1}, "on_each_pair's_order": {"agree": 2, "disagree": 0, "too_close_to_tell": 1}, "mean_difference": -0.11, "mean_absolute_difference_as_percent_of_the_mean_size": 29.5, "mean_absolute_difference_in_changes_between_members_as_percent_of_their_mean_size": 100.0}}}, {"quantity": "the reaction energy of the ligand's uptake, to the lowest adsorbed product found, in eV", "methods_and_checks": [{"for": ["1"], "about": "Plane-wave PAW DFT on slabs in the DFT code, with no zero-point terms. A learned potential proposed the structures, r²SCAN+rVV10 converged them, and any other method is a single point on those. This sort of step hasn't been checked against measurements. In a related check of 14 measured bonds of H, O, Cl and I atoms to metals, r²SCAN+rVV10 overbound by a mean 12% (28% in the four with a halogen), where RPBE erred by 5%. The methods' agreement is therefore also counted without them."}, {"for": ["4", "6"], "about": "Plane-wave PAW DFT on slabs in the DFT code, with no zero-point terms. A learned potential proposed the structures, r²SCAN+rVV10 converged them, and any other method is a single point on those. This sort of step hasn't been checked against measurements. In a related check of 14 measured bonds of H, O, Cl and I atoms to metals, r²SCAN+rVV10 overbound by a mean 12% (28% in the four with a halogen), where RPBE erred by 5%. RPBE has no dispersion term, so can put a state that dispersion binds, as it does a large adsorbed molecule, far too high. The methods' agreement is therefore also counted without it."}], "members": [{"member": "1", "note": "Its own record lists a doubt.", "r²SCAN+rVV10": 0.35, "rev-vdW-DF2": 0.37, "RPBE": 0.42}, {"member": "4", "note": "Its own record lists a doubt.", "r²SCAN+rVV10": 0.15, "rev-vdW-DF2": 0.12, "RPBE": 0.02}, {"member": "6", "note": "Its own record lists a doubt.", "r²SCAN+rVV10": 0.27, "rev-vdW-DF2": 0.19, "RPBE": -0.15}], "agreement": {"margin": 0.03, "rev-vdW-DF2 against r²SCAN+rVV10": {"on_each_member's_sign": {"agree": 3, "disagree": 0}, "on_each_pair's_order": {"agree": 3, "disagree": 0}, "mean_difference": -0.03, "mean_absolute_difference_as_percent_of_the_mean_size": 16.9, "mean_absolute_difference_in_changes_between_members_as_percent_of_their_mean_size": 50.0}, "RPBE against r²SCAN+rVV10": {"on_each_member's_sign": {"agree": 1, "disagree": 1, "too_close_to_tell": 1}, "on_each_pair's_order": {"agree": 2, "disagree": 1}, "mean_difference": -0.16, "mean_absolute_difference_as_percent_of_the_mean_size": 80.5, "mean_absolute_difference_in_changes_between_members_as_percent_of_their_mean_size": 245.0}}}, {"quantity": "the desorption energy of the lowest adsorbed product found, in eV", "methods_and_checks": [{"for": ["1"], "about": "Plane-wave PAW DFT on slabs in the DFT code, with no zero-point terms. A learned potential proposed the structures, r²SCAN+rVV10 converged them, and any other method is a single point on those. This sort of step hasn't been checked against measurements. In a related check of 14 measured bonds of H, O, Cl and I atoms to metals, r²SCAN+rVV10 overbound by a mean 12% (28% in the four with a halogen), where RPBE erred by 5%. The methods' agreement is therefore also counted without them."}, {"for": ["4", "6"], "about": "Plane-wave PAW DFT on slabs in the DFT code, with no zero-point terms. A learned potential proposed the structures, r²SCAN+rVV10 converged them, and any other method is a single point on those. This sort of step hasn't been checked against measurements. In a related check of 14 measured bonds of H, O, Cl and I atoms to metals, r²SCAN+rVV10 overbound by a mean 12% (28% in the four with a halogen), where RPBE erred by 5%. RPBE has no dispersion term, so can put a state that dispersion binds, as it does a large adsorbed molecule, far too high. The methods' agreement is therefore also counted without it."}], "members": [{"member": "1", "note": "Its own record lists a doubt.", "r²SCAN+rVV10": 6.92, "rev-vdW-DF2": 6.65, "RPBE": 4.83}, {"member": "4", "note": "Its own record lists a doubt.", "r²SCAN+rVV10": 6.25, "rev-vdW-DF2": 5.83, "RPBE": 3.51}, {"member": "6", "note": "Its own record lists a doubt.", "r²SCAN+rVV10": 5.4, "rev-vdW-DF2": 5.06, "RPBE": 2.86}], "agreement": {"margin": 0.03, "all methods but RPBE": {"on_each_member's_sign": {"agree": 3, "disagree": 0}, "on_each_pair's_order": {"agree": 3, "disagree": 0}}, "all methods": {"on_each_member's_sign": {"agree": 3, "disagree": 0}, "on_each_pair's_order": {"agree": 3, "disagree": 0}}, "rev-vdW-DF2 against r²SCAN+rVV10": {"on_each_member's_sign": {"agree": 3, "disagree": 0}, "on_each_pair's_order": {"agree": 3, "disagree": 0}, "mean_difference": -0.343, "mean_absolute_difference_as_percent_of_the_mean_size": 5.5, "mean_absolute_difference_in_changes_between_members_as_percent_of_their_mean_size": 9.9}, "RPBE against r²SCAN+rVV10": {"on_each_member's_sign": {"agree": 3, "disagree": 0}, "on_each_pair's_order": {"agree": 3, "disagree": 0}, "mean_difference": -2.46, "mean_absolute_difference_as_percent_of_the_mean_size": 39.7, "mean_absolute_difference_in_changes_between_members_as_percent_of_their_mean_size": 42.8}}}, {"quantity": "the reaction energy, to the product in the gas, in eV", "methods_and_checks": [{"for": ["1"], "about": "Plane-wave PAW DFT on slabs in the DFT code, with no zero-point terms. A learned potential proposed the structures, r²SCAN+rVV10 converged them, and any other method is a single point on those. This sort of step hasn't been checked against measurements. In a related check of 14 measured bonds of H, O, Cl and I atoms to metals, r²SCAN+rVV10 overbound by a mean 12% (28% in the four with a halogen), where RPBE erred by 5%. The methods' agreement is therefore also counted without them."}, {"for": ["4", "6"], "about": "Plane-wave PAW DFT on slabs in the DFT code, with no zero-point terms. A learned potential proposed the structures, r²SCAN+rVV10 converged them, and any other method is a single point on those. This sort of step hasn't been checked against measurements. In a related check of 14 measured bonds of H, O, Cl and I atoms to metals, r²SCAN+rVV10 overbound by a mean 12% (28% in the four with a halogen), where RPBE erred by 5%. RPBE has no dispersion term, so can put a state that dispersion binds, as it does a large adsorbed molecule, far too high. The methods' agreement is therefore also counted without it."}], "members": [{"member": "1", "note": "Its own record lists a doubt.", "r²SCAN+rVV10": 7.27, "rev-vdW-DF2": 7.01, "RPBE": 5.25}, {"member": "4", "note": "Its own record lists a doubt.", "r²SCAN+rVV10": 6.4, "rev-vdW-DF2": 5.95, "RPBE": 3.53}, {"member": "6", "note": "Its own record lists a doubt.", "r²SCAN+rVV10": 5.67, "rev-vdW-DF2": 5.24, "RPBE": 2.71}], "agreement": {"margin": 0.03, "all methods but RPBE": {"on_each_member's_sign": {"agree": 3, "disagree": 0}, "on_each_pair's_order": {"agree": 3, "disagree": 0}}, "all methods": {"on_each_member's_sign": {"agree": 3, "disagree": 0}, "on_each_pair's_order": {"agree": 3, "disagree": 0}}, "rev-vdW-DF2 against r²SCAN+rVV10": {"on_each_member's_sign": {"agree": 3, "disagree": 0}, "on_each_pair's_order": {"agree": 3, "disagree": 0}, "mean_difference": -0.38, "mean_absolute_difference_as_percent_of_the_mean_size": 5.9, "mean_absolute_difference_in_changes_between_members_as_percent_of_their_mean_size": 11.9}, "RPBE against r²SCAN+rVV10": {"on_each_member's_sign": {"agree": 3, "disagree": 0}, "on_each_pair's_order": {"agree": 3, "disagree": 0}, "mean_difference": -2.62, "mean_absolute_difference_as_percent_of_the_mean_size": 40.6, "mean_absolute_difference_in_changes_between_members_as_percent_of_their_mean_size": 58.8}}}]}